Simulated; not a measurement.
{"formula": "C17H13FN2OS", "space_group": "P-1", "property": "effective masses", "method": {"name": "r²SCAN+rVV10 without spin–orbit coupling or phonons, as the bare bands' conductivity masses, averaged over each edge's carriers at 300 K", "program": "The DFT code and BoltzTraP2 26.3.1"}, "notes": ["A carrier's mass is the harmonic mean over directions.", "The distance to the next band is the least at one k-point, among the states within 0.1 eV of the edge.", "Values are capped at 50 mₑ. A heavier mass is only rough, and the interpolation's noise can make it far too light.", "Coordinates of k are in the reciprocal axes of the conventional cell."], "caution": "Some of these results are doubtful; see the notes after them.", "values": {"electron_mass_mₑ": 2.8, "electron_masses_by_direction_mₑ": {"at 5° from [1−10]": 1.0, "at 22° from a": 15, "normal to the ab plane": "over 50"}, "electron_density_of_states_mass_mₑ": 5.8, "effective_density_of_conduction_states_at_300_K_per_cm3": 3.5e+20, "conduction_bottom_at": "zone-boundary point k = (0, 0, 0.5)", "distance_to_the_next_conduction_band_eV": 0.35, "hole_mass_mₑ": 4.2, "hole_masses_by_direction_mₑ": {"at 11° from the normal to the ac plane": 1.8, "at 10° from c": 8.8, "at 24° from a": 20}, "hole_density_of_states_mass_mₑ": 4.9, "effective_density_of_valence_states_at_300_K_per_cm3": 2.7e+20, "valence_top_at": "zone-boundary point k = (0, 0.5, 0.5)", "distance_to_the_next_valence_band_eV": 0.25}, "structure": {"cell": {"a": 5.864, "b": 10.764, "c": 11.298, "alpha": 83.5, "beta": 77.25, "gamma": 76.36}, "sites": [["C", "2i", -0.0214, 0.0535, 0.1615], ["C", "2i", 0.1285, 0.1362, 0.6606], ["C", "2i", 0.0593, 0.9226, 0.3431], ["C", "2i", 0.107, 0.0206, 0.254], ["C", "2i", 0.1996, 1.0101, 0.8441], ["C", "2i", 0.1916, 0.6536, 0.0475], ["C", "2i", 0.2542, 0.1038, 0.7541], ["C", "2i", 0.2061, 0.8876, 0.4338], ["C", "2i", 0.2484, 0.5814, 0.6016], ["C", "2i", 0.2615, 0.6042, 0.9335], ["C", "2i", 0.2402, 0.78, 0.5079], ["C", "2i", 0.3331, 0.7226, 0.085], ["C", "2i", 0.3906, 0.309, 0.1038], ["C", "2i", 0.4068, 0.7573, 0.5927], ["C", "2i", 0.4719, 0.623, 0.855], ["C", "2i", 0.4545, 0.2588, 0.9907], ["C", "2i", 0.4498, 0.4292, 0.2687], ["H", "2i", 0.0141, 0.13, 0.094], ["H", "2i", 0.0282, 0.6378, 0.1082], ["H", "2i", 0.0429, 0.6457, 0.4715], ["H", "2i", 0.1848, 0.2026, 0.5869], ["H", "2i", 0.1526, 0.5502, 0.9035], ["H", "2i", 0.2988, 0.9835, 0.9169], ["H", "2i", 0.2447, 0.0704, 0.2594], ["H", "2i", 0.2781, 0.7619, 0.1737], ["H", "2i", 0.2676, 0.4198, 0.3093], ["H", "2i", 0.3137, 0.9545, 0.4425], ["H", "2i", 0.3982, 0.1509, 0.7549], ["H", "2i", 0.3391, 0.2068, 0.9636], ["H", "2i", 0.4567, 0.5302, 0.2626], ["O", "2i", 0.4661, 0.176, 0.3879], ["N", "2i", 0.1511, 0.6692, 0.5207], ["N", "2i", 0.3965, 0.6356, 0.648], ["S", "2i", 0.2025, 0.4338, 0.6382], ["F", "2i", 0.1829, 0.2923, 0.1768]], "relaxed_in": "r²SCAN+rVV10", "starting_structure": "a measured one from the Crystallography Open Database"}, "ground_state": {"method": "r²SCAN+rVV10", "program": "dft", "energy_above_hull_meV_per_atom": 225, "magnetic_order": "none"}, "notes_on_the_results": {"notes": ["Electrons, whose edge lies at the zone-boundary point k = (0, 0, 0.5): 1.01 mₑ at 5° from [1−10], 15.3 at 22° from a and 530 normal to the ab plane, with a harmonic mean of 2.85. Their density-of-states mass, with all bands and valleys, is 5.76 mₑ. At the edge's own wavevector, the next band lies 0.58 eV higher. Among the states within 0.1 eV of the edge, that vertical distance falls to about 0.35 eV.", "The remaining notes are on the crystal's structure and ground state.", "The crystal's relaxation moved far from the starting structure.", "Its volume ends 8% smaller and its cell's a ends 9% shorter than in the measured structure from which it began. The calculation leaves out thermal and zero-point expansion.", "In our tests on crystals of molecules, so narrow a gap in r²SCAN+rVV10 was typically 25 to 40% narrower than HSE06's, which may itself be too narrow."], "on_the_method": {"known_error": "We have no test on crystals of molecules or on bands as narrow as its holes', whose masses depend strongly on the functional, and whose real carriers often hop as small polarons."}}, "run_times": {"this_property": ["r²SCAN+rVV10 single point with band energies, 5 runs (70 atoms, 16 k-points): from 22 s (bands at 43 k-points) to 2.8 min (bands at 320 k-points) on 16 vCPUs, summing to 5.1 min.", "BoltzTraP2, band interpolation and Boltzmann transport (70 atoms, 5 bands, 564 irreducible k-points): 5 s on 4 vCPUs (AMD EPYC).", "Together these used 82 vCPU-minutes."]}}